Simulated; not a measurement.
{"property": "core-level binding energies and their shifts (XPS)", "surface": "hydroxylated α-Al₂O₃(0001), with 5.1 terminal OH and 5.1 bridging OH per nm²", "species": "SiMe3Cl (chlorotrimethylsilane), after a reaction on the surface. It is split into C3H9Si (bonded to the surface's O) and Cl (bonded to the surface's Al). Within the adsorbate 1 Si–Cl bond opened. Within the slab 1 O–H and 1 Al–O bonds opened and 1 Al–O and 1 O–H bonds formed.", "structure_from": "r²SCAN+rVV10 in our DFT code relaxed it, after a search with a learned potential. That search was for the whole adsorbate and met this product on the way, so other products may lie lower, and the barrier to it wasn't calculated. In that functional it lies at -1.57 eV from the clean slab and the free adsorbate.", "series": ["Core levels of the products of the adsorption of SiMe3Cl on α-Al₂O₃(0001), changing how the surface is ended"], "slab": "The slab was cut from the bulk crystal, with 4 Al–O₃–Al layers, of which the lowest is held. Water was split on it, at places that were sought with the learned potential PET-MAD and ranked in r²SCAN+rVV10. Its back has the same ending, which is held too. Here its cell has 37 H, 98 O, 56 Al, Si, 3 C and Cl in all, on 1.37 nm², which makes 0.73 of the added species per nm².", "definition": "A binding energy is the energy that takes one electron out of that atom's core shell, with the other electrons relaxed and the nuclei held, as in the main line of an X-ray photoelectron spectrum (XPS). It counts from the clean face's vacuum level, with the substrate's own lines held where they are on the clean face, as spectra are aligned in practice. A measured spectrum counts from the sample's Fermi level, and so lies several eV lower, so it's the distances between the lines here, the substrate's included, that compare with one. A shift is this line less the other, so that a positive one is a higher binding energy. Its initial-state part is the change in the depth of the shell's Kohn–Sham level without a hole, and its final-state part is the rest, which is negative where the hole is better screened. Satellites, multiplets and vibrations are left out.", "method": "Plane-wave PAW DFT in VASP 6.6.1, in r²SCAN, HSE06 and PBEsol, all on that one structure, with a cutoff of 450 eV, real-space projectors, Gaussian smearing of 0.05 eV, the Γ point, and the Coulomb kernel cut off across the vacuum. The PAW files are H, O, Al_GW, Si_GW, C and Cl_GW. Each energy is the difference of two self-consistent total energies, with and without the hole (ΔSCF). The hole is spherical and has no spin, and the rest of the core is frozen. The runs have no spin. The electron leaves the slab. Our own classical correction turns the thin slab, with a hole in every cell, into a thick solid with one hole. It treats the hole as a charge in a layered dielectric (after Komsa and Pasquarello, Phys. Rev. Lett. 110, 095505, 2013), whose permittivity is the slab's own answer to a field in r²SCAN. With a hole the bands' fillings are held, with few or no empty bands, so VASP's warnings of too few bands and of their order are expected. The energy is minimised until a step gains under 3 meV, or for at most 16 steps (twice, if those still gain over 30), in PBEsol from the ground state's orbitals, and then in each other functional from the last one's. That aims at the state which grows out of the ground state, though where the hole pulls an empty level down, electrons can drift into it. Charges are Bader's, from critic2, and count the hole's own. They're only a rough guide to a shift, since a hole makes its atom's basin swell, and the border between two atoms of one element moves easily. So a species' gain of Bader electrons overstates what the hole draws from the slab, most of all where its atom is bonded to the surface. A bond here is a distance within about 0.4 Å of the sum of two covalent radii. For H that is 0.3 Å, so a line's fragment may be named without an H that bridges to the surface.", "scale": "The calculation gives only differences, so each functional is made to match one measured line of each element, which no shift depends on: Si 2p3/2 at 107.1 eV in SiH4 gas (our estimate from the 107.3 eV that Ozaki et al., 2016 give for Si 2p, which we take for the doublet's centre); Cl 2p3/2 at 207.39 eV in HCl gas (as given by Beach, 1985); C 1s at 290.84 eV in CH4 gas (as given by Wang and Chong, 2025); Al 2p3/2 at 72.7 eV from the Fermi level in aluminium (as given by Preobrajenski et al., 2021), with HSE06 made to match r²SCAN on AlCl3 gas instead; O 1s at 539.9 eV in H2O gas (as given by Ozaki et al., 2016). ", "known_errors": "Our lab check was on OH, water and small molecules on oxides, half of them on TiO₂. r²SCAN missed 14 measured shifts between two lines of one element in one sample by 0.30 eV on average, or 11% of their mean size (HSE06 by 0.31 eV and PBEsol by 0.29 eV), and by 1.1 at most, and had the right sign in 14 of the 14 of 0.2 eV or more. It missed 4 distances between lines of unlike elements by 0.34 eV on average, or 0.16% (HSE06 by 0.26 eV and PBEsol by 0.53 eV), and by 0.5 at most. That met our own marks. It had no case like this one, with such a species on this sort of substrate, so these values' errors may be larger. The scale of Al is set in a metallic crystal, and carries over to other materials less well. On such scales r²SCAN's binding energies of gases were off from measurements by -0.1 to +0.1 eV for Sn, -1.2 to -0.3 eV for Ti, -1.1 to -0.3 eV for Cr, +0.3 to +0.4 eV for Fe and +0.2 to +0.9 eV for Co (at most 0.3%), and no other element was tested. A distance between such a line and another element's has that error too, and shifts between like compounds should be surer. On the molecules by which we chose the PAW files, r²SCAN's shifts differed on average from those of all-electron PySCF, whose whole core relaxes, by 0.18 eV for Si (7%; 6 molecules; 0.11 eV in the final-state part alone), 0.09 eV for Cl (3%; 7 molecules; 0.03 eV in the final-state part alone), 0.05 eV for C (1%; 10 molecules; 0.03 eV in the final-state part alone), 0.15 eV for Al (6%; 6 molecules; 0.09 eV in the final-state part alone) and 0.03 eV for O (2%; 8 molecules; 0.05 eV in the final-state part alone). In tests on a few insulators and semiconductors, a line moved by 0.03 eV on average and 0.16 at most with the holes twice as far apart, at the same coverage (21 holes, in PBEsol); by 0.03 eV on average and 0.10 at most with a thicker slab (9 holes, in PBEsol); by 0.01 eV on average and 0.08 at most with a finer k-mesh (15 holes, in PBEsol); by 0.03 eV on average and 0.13 at most with a cutoff of 600 eV and exact projectors (9 holes, in r²SCAN). Between our thin slabs of one compound, the distance of the substrate's own lines from each other varies by up to about 0.4 eV (0.7 in SrTiO₃). No shift of a surface species from a free molecule was checked against measurements, and such a one also has the error of the face's vacuum level. The lines are for this coverage, and include the field of the species in the other cells. In three PBEsol tests outside metals, a quarter of the coverage moved a line by 0.14 to 0.37 eV, or 14 to 27% of the species' change to the vacuum level. A line also depends on its structure: bonds 0.02 Å shorter moved one molecule's Hf 4f by 0.22 eV.", "not_calculated": "The lines of 1 further sort of atom in or beside the species.", "substrate": {"about": "Its own lines are of a hole on one atom near the clean slab's middle, which is only 6 Å under its outermost atoms, moved by their initial-state shifts to the mean of that element's atoms there.", "binding_energy_eV": {"Al 2p3/2": {"r²SCAN": 79.81, "HSE06": 79.76, "PBEsol": 79.46}, "O 1s": {"r²SCAN": 536.52, "HSE06": 536.49, "PBEsol": 536.51}}, "electronic_permittivity_in_the_slab's_middle_in_r²SCAN": 3.1, "change_of_the_vacuum_level_from_the_clean_face's_in_r²SCAN_eV": -0.95}, "lines": [{"line": "Si 2p3/2", "atom": "Si1", "which_is": "Si in C3H9Si, bonded to 3 C, and to O of the surface", "atoms_like_it_with_itself": 1, "bond_lengths_ang": {"C": [1.85, 1.86, 1.86], "surface O": [1.72]}, "height_over_the_clean_face's_outermost_heavy_atom_ang": 1.6, "binding_energy_eV": {"r²SCAN": 107.42, "HSE06": 107.49, "PBEsol": 107.29}, "shifts": [{"from": "free SiMe3Cl's Si bonded to 3 C and Cl", "eV": {"r²SCAN": 0.51, "HSE06": 0.54, "PBEsol": 0.39}, "initial-state_part_in_r²SCAN_eV": 1.13, "final-state_part_in_r²SCAN_eV": -0.62}], "in_r²SCAN": {"bader_charge_without_and_with_the_hole_e": [2.88, 2.1], "species'_gain_of_bader_electrons_with_the_hole": 0.21, "correction_for_the_hole's_images_already_included_eV": 2.87}}, {"line": "Cl 2p3/2", "atom": "Cl2", "which_is": "Cl, bonded to Al of the surface", "atoms_like_it_with_itself": 1, "bond_lengths_ang": {"surface Al": [2.13]}, "height_over_the_clean_face's_outermost_heavy_atom_ang": 0.4, "binding_energy_eV": {"r²SCAN": 205.03, "HSE06": 205.05, "PBEsol": 204.95}, "shifts": [{"from": "free SiMe3Cl's Cl bonded to Si", "eV": {"r²SCAN": -0.29, "HSE06": -0.25, "PBEsol": -0.37}, "initial-state_part_in_r²SCAN_eV": 0.59, "final-state_part_in_r²SCAN_eV": -0.88}], "in_r²SCAN": {"bader_charge_without_and_with_the_hole_e": [-0.82, 0.02], "species'_gain_of_bader_electrons_with_the_hole": 0.13, "correction_for_the_hole's_images_already_included_eV": 2.65}}, {"line": "C 1s", "atom": "C3", "which_is": "C in C3H9Si, bonded to 3 H and Si", "atoms_like_it_with_itself": 3, "bond_lengths_ang": {"H": [1.09, 1.09, 1.1], "Si": [1.86]}, "height_over_the_clean_face's_outermost_heavy_atom_ang": 2.4, "binding_energy_eV": {"r²SCAN": 290.45, "HSE06": 290.52, "PBEsol": 290.41}, "shifts": [{"from": "free SiMe3Cl's C bonded to 3 H and Si", "eV": {"r²SCAN": 0.31, "HSE06": 0.36, "PBEsol": 0.22}, "initial-state_part_in_r²SCAN_eV": 1.03, "final-state_part_in_r²SCAN_eV": -0.72}], "in_r²SCAN": {"bader_charge_without_and_with_the_hole_e": [-0.77, -1.43], "species'_gain_of_bader_electrons_with_the_hole": 0.09, "range_of_the_like_atoms'_initial-state_shifts_from_this_one_eV": [-0.19, 0.05], "correction_for_the_hole's_images_already_included_eV": 2.94}}, {"line": "Al 2p3/2", "atom": "Al4", "which_is": "surface Al bonded to 3 O, and to Cl of the species", "atoms_like_it_with_itself": 1, "bond_lengths_ang": {"O": [1.73, 1.73, 1.82], "species Cl": [2.13]}, "height_over_the_clean_face's_outermost_heavy_atom_ang": -1.7, "binding_energy_eV": {"r²SCAN": 80.1, "HSE06": 80.09, "PBEsol": 79.81}, "shifts": [{"from": "the substrate's own line", "eV": {"r²SCAN": 0.29, "HSE06": 0.33, "PBEsol": 0.36}, "initial-state_part_in_r²SCAN_eV": 0.08, "final-state_part_in_r²SCAN_eV": 0.21}], "in_r²SCAN": {"bader_charge_without_and_with_the_hole_e": [2.46, 2.88], "correction_for_the_hole's_images_already_included_eV": 2.48}}, {"line": "O 1s", "atom": "O5", "which_is": "surface O bonded to H and Al, and to Si of the species", "atoms_like_it_with_itself": 1, "bond_lengths_ang": {"H": [0.98], "Al": [1.98], "species Si": [1.72]}, "hydrogen_bonds": ["donated to O, 2.11 Å from the H"], "height_over_the_clean_face's_outermost_heavy_atom_ang": -0.1, "binding_energy_eV": {"r²SCAN": 539.34, "HSE06": 539.34, "PBEsol": 539.17}, "shifts": [{"from": "the substrate's own line", "eV": {"r²SCAN": 2.81, "HSE06": 2.85, "PBEsol": 2.66}, "initial-state_part_in_r²SCAN_eV": 2.21, "final-state_part_in_r²SCAN_eV": 0.6}], "in_r²SCAN": {"bader_charge_without_and_with_the_hole_e": [-1.53, -0.94], "correction_for_the_hole's_images_already_included_eV": 2.68}}, {"line": "O 1s", "atom": "O6", "which_is": "surface O bonded to 3 Al", "atoms_like_it_with_itself": 1, "bond_lengths_ang": {"Al": [1.77, 1.82, 1.9]}, "hydrogen_bonds": ["accepted from O, 1.57 Å from the H"], "height_over_the_clean_face's_outermost_heavy_atom_ang": -2.4, "binding_energy_eV": {"r²SCAN": 536.36, "HSE06": 536.33, "PBEsol": 536.39}, "shifts": [{"from": "the substrate's own line", "eV": {"r²SCAN": -0.16, "HSE06": -0.15, "PBEsol": -0.12}, "initial-state_part_in_r²SCAN_eV": -0.33, "final-state_part_in_r²SCAN_eV": 0.17}], "in_r²SCAN": {"bader_charge_without_and_with_the_hole_e": [-1.63, -0.93], "correction_for_the_hole's_images_already_included_eV": 2.43}}, {"line": "O 1s", "atom": "O7", "which_is": "surface O bonded to 2 H and Al", "atoms_like_it_with_itself": 1, "bond_lengths_ang": {"H": [0.97, 1.02], "Al": [1.92]}, "hydrogen_bonds": ["donated to O, 1.57 Å from the H"], "height_over_the_clean_face's_outermost_heavy_atom_ang": -0.3, "binding_energy_eV": {"r²SCAN": 539.46, "HSE06": 539.48, "PBEsol": 539.27}, "shifts": [{"from": "the substrate's own line", "eV": {"r²SCAN": 2.94, "HSE06": 2.99, "PBEsol": 2.76}, "initial-state_part_in_r²SCAN_eV": 1.94, "final-state_part_in_r²SCAN_eV": 1.0}], "in_r²SCAN": {"bader_charge_without_and_with_the_hole_e": [-1.38, -0.85], "correction_for_the_hole's_images_already_included_eV": 2.6}}], "agreement_of_the_functionals": {"shifts_whose_sign_they_agree_on": 7, "shifts_whose_sign_they_disagree_on": 0, "their_mean_span": "0.13 eV, or 13% of the shifts' mean size"}, "clean_face's_top_atoms'_binding_energies_in_r²SCAN_eV": ["O bonded to H and Al, 0.0 Å deep: 537.04", "Al bonded to 4 O, 1.7 Å deep: 79.44", "O bonded to H and 3 Al, 2.2 Å deep: 539.09", "Al bonded to 6 O, 3.3 Å deep: 79.55", "O bonded to 3 Al, 2.4 Å deep: 536.26"], "structure": {"about": "In Å, with z along the outward normal. The atoms with lines are numbered, and the rest of the species and the slab's nearest atoms follow.", "cell_ang": [[12.576, 0.0, 0.0], [-6.288, 10.891, 0.0], [0.0, 0.0, 26.0]], "atoms": ["Si1 0.00 0.00 0.00", "Cl2 -3.45 -1.97 -1.24", "C3 1.56 0.70 0.73", "Al4 -3.36 -2.07 -3.37", "O5 0.23 -0.23 -1.69", "O6 2.46 3.04 -3.99", "O7 1.27 2.15 -1.94", "C -0.36 -1.65 0.76", "H -0.78 -1.50 1.76", "H -1.07 -2.23 0.18", "H 0.56 -2.23 0.87", "C -1.44 1.17 0.06", "H -1.64 1.51 1.08", "H -1.27 2.05 -0.56", "H -2.34 0.65 -0.30", "H 1.63 1.79 0.68", "H 1.61 0.43 1.79", "H 2.45 0.27 0.26", "H 1.97 1.78 -1.39", "H 0.49 -1.14 -1.94", "H 1.75 2.73 -2.63", "O -3.68 -0.51 -4.05", "O -1.88 -2.70 -4.01", "Al 3.76 4.08 -3.38", "Al 2.85 1.49 -4.87", "O -4.70 -3.19 -3.86", "Al 1.02 3.55 -5.11", "Al 0.37 1.03 -3.21", "H -3.92 2.14 -1.02", "H -5.28 -3.30 -3.09", "H -1.68 -0.15 -3.15", "O -0.13 2.53 -4.01", "H 1.50 -3.67 -0.98", "O -1.09 -0.03 -3.91", "O 1.44 2.00 -6.16", "O 0.80 5.07 -4.00", "O 3.91 2.47 -6.17", "O 2.18 4.73 -6.17", "O 1.74 0.36 -4.04", "O 1.16 -3.12 -1.70", "O 4.41 1.04 -4.06", "O 5.29 3.50 -4.04"]}, "run_times": ["the ground state of a slab in VASP, in PBEsol and then r²SCAN and then HSE06, with its answer to a field (196 atoms): 2,118 s on 16 vCPUs (AMD EPYC).", "a core hole of a slab in VASP, in PBEsol and then r²SCAN and then HSE06, 7 runs (196 atoms): 1,554 to 1,927 s each on 16 vCPUs (AMD EPYC, Intel Xeon)."]}